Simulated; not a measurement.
{"formula": "TaNb14Au", "space_group": "P4/mmm", "property": "electric field gradients and quadrupole couplings", "method": {"name": "r²SCAN", "program": "dft", "known_error": "In our tests on 74 crystals, 83 quadrupole couplings of various elements lay typically 10% from the measured ones, and within 25% four times in five, though small ones can be far off."}, "notes": ["Spin–orbit coupling is left out, which can move the gradients at and beside Ta and Au. In our tests it moved some heavy elements' by next to nothing, and Bi's in Bi₂Se₃ by over half."], "caution": "Some of these results are doubtful; see the notes after them.", "structure": {"cell": {"a": 6.594, "c": 6.59}, "sites": [["Ta", "1a", 0, 0, 0], ["Nb", "1b", 0, 0, 0.5], ["Nb", "1d", 0.5, 0.5, 0.5], ["Nb", "2e", 0, 0.5, 0.5], ["Nb", "2f", 0, 0.5, 0], ["Nb", "8r", 0.2473, 0.2473, 0.2533], ["Au", "1c", 0.5, 0.5, 0]], "relaxed_in": "r²SCAN", "starting_structure": "a calculated one from the Alexandria database"}, "values": {"sites": null}, "ground_state": {"method": "r²SCAN", "program": "dft", "energy_above_hull_meV_per_atom": 0, "magnetic_order": "none"}, "notes_on_the_results": {"notes": ["The gradients are for atoms at rest. Vzz is the tensor's principal value of largest size, in 10²¹ V/m², and η its asymmetry. C_Q is the size of eQVzz/h, for ¹⁹⁷Au, which has spin 3/2 and Q = +547 mb (Stone, IAEA, INDC(NDS)-0833, 2021). A site's number counts its element's sites in the structure's order. None is given as a value, since a gradient at Au didn't settle.", "The gradient at Au didn't settle, since its Vzz of about −0.39 changes by 0.11 on a coarser mesh of k-points.", "Vzz at other sites: Ta −0.46, Nb1 −0.52, Nb2 +13.4, Nb3 +0.70 (with η = 0.88, so of unsure sign), Nb4 +13.8, Nb5 −0.62. Vzz at Ta is unsure, since it changes much with the k-points.", "At another element's site that isn't called unsure, a coarser mesh of k-points may change the gradient by up to a quarter, or by 0.04 × 10²¹ V/m² where it is small."]}, "run_times": {"this_property": ["r²SCAN single point with electric field gradients (16 atoms, 640 k-points, 800 eV cutoff): 44 s on 16 vCPUs (AMD EPYC).", "r²SCAN single point with electric field gradients (16 atoms, 320 k-points, 800 eV cutoff): 85 s on 4 vCPUs (AMD EPYC).", "Together these used 17 vCPU-minutes."]}}